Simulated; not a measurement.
{"what": "Modifying a surface, as before an etch: O replaced by 2 Cl, on a rearranged form of bare monoclinic HfO₂(001)", "coverage": "6 exchanges in the cell, which is 5.7 per nm², or 3/2 for each (1×1) cell of the unreconstructed face", "series": "The coverage changes, through 1, 3 and 6 in the cell.", "method": "Plane-wave PAW DFT in our DFT code, with a smooth cutoff centred on 570 eV, a Γ-centred 2×2 mesh, a dipole correction, and Gaussian smearing of 0.02 eV, extrapolated to zero. Slabs and gases were relaxed in r²SCAN+rVV10. RPBE, rev-vdW-DF2 and HSE06 are single points on the r²SCAN+rVV10 structures and lattice, and of those only rev-vdW-DF2 has dispersion. The cell keeps the untreated lattice, so a modified layer can be strained. Energies have no zero-point, thermal or spin–orbit terms, and none is a barrier. Each slab's energy had a search for lower electronic states, spin-polarised ones included (a lighter one in HSE06). Each gas is the lowest of a few shapes, in each functional's own lowest spin, which needn't be the measured ground state.", "starting_surface": "Hf₃₂O₆₄, over 105.5 Å². The slab was cut from the bulk crystal, with 4 trilayers, of which the lowest is held. Its back is bare and relaxed. All that, and any count in its name, describes the surface as it was first made. A further search with nothing added, on learned potentials and then in DFT, found a rearranged form, which is the start here. Its energy against the first, in eV a cell, is -0.35 in r²SCAN+rVV10, -0.07 in RPBE and -0.15 in rev-vdW-DF2. Back bonds broken: 2 Hf–O. New ones: 2 Hf–O. A real surface needn't have this form.", "search": "Basin hopping with short anneals, on the learned potentials PET-MAD-XS and PET-MAD-S (1.6), which have no spin, tried 13,010 structures, with the added atoms on the surface, in its bonds and beneath it. From the lowest, 200 more were tried on another learned potential. The lowest from a search that began on the surface as it was first made was a start and a candidate too. The lowest structures on like materials and with other added elements were also tried here, first on a learned potential. The surface's own atoms could move, but none was added or lost beyond the exchange, which fixes only the net composition. A structure didn't count if a molecule had come off, if two like added atoms had bonded, if one lay among the held atoms, or if it stood over 6 Å above the starting top. DFT calculated 22 of them and relaxed 9, with PET-MAD-S choosing the optimiser's steps. The lowest in this cell needn't be the real surface's form, nor one that it can reach.", "known_errors": "This surface's values haven't been checked against measurements. On elemental metals, r²SCAN+rVV10 overbound 14 measured adatoms by a mean 12% of their bonds (0.41 eV), and RPBE erred by 5%. Against nine measured enthalpies of reactions among main-group gases, the bare electronic energies were off by a mean 2% (0.16 eV) in r²SCAN+rVV10, 8% in RPBE, 5% in rev-vdW-DF2 and 2% in HSE06. Against four of tungsten's fluorides, which also lack spin–orbit coupling, r²SCAN+rVV10 overbound by a mean 7% (0.9 eV). Removal energies haven't been checked against measurements, and aren't etch rates. They can jump by several eV between coverages, with how well the hole heals. Of about 1,600 whose remaining atoms another calculation also reached, a fifth were over 10% lower with the rest in its lowest known form. RPBE's removal energies can be far below the others'. In one test each on Si, TiN and HfO₂, relaxing the slabs in RPBE at its own volume raised them by 1, 5 and 19% (up to 0.65 eV), which closed under a fifth of that difference. A second search, twice as hard and from another seed, ended over 0.05 eV a cell above or below the first in 3 of 78 plain overlayers, and in 33 of 76 rebuilt layers. Those 33 differed by a median 3% of the mean reaction energy (0.04 eV), and four by over 10%. On the same structures and one k-point, VASP differed from our DFT code by a mean 0.7% in both 173 reaction energies (0.01 eV) and 100 removal energies (0.03 eV). Lower structures can still have been missed. A rebuilt layer's shift of levels depends on the structure that its search ended in, which all the methods share. In 76 such layers a second search moved it by a mean 22% (0.24 eV) in r²SCAN+rVV10, and by up to 2 eV, with a change of sign. It moved 78 plain overlayers' shifts by a mean 4%, and seven of those by 0.05 to 0.5 eV.", "lowest_structure_in_r²SCAN+rVV10": "Back bonds broken in the cell, besides those of the atoms that were exchanged: 7. Added atoms that lie beneath a neighbour: 1. Atoms other than H, N, O, S and halogens that lie over 1.2 Å from the starting places that they best match: 3 Hf (up to 3.9 Å; 2 lifted by over 1.5 Å, and at most 2.4). New bonds among the surface's own atoms: 4 Hf–O.", "reaction_energies_eV (negative is downhill)": [{"reaction": "O(surface) + 2 HCl(g) → 2 Cl(surface) + H₂O(g)", "mean_from_the_starting_surface": {"r²SCAN+rVV10": -1.39, "RPBE": -0.72, "rev-vdW-DF2": -1.21, "HSE06": -1.15}, "methods_on_its_sign": "they agree", "mean_from_3_to_6_in_the_cell": {"r²SCAN+rVV10": -0.79, "RPBE": -0.37, "rev-vdW-DF2": -0.7, "HSE06": -0.65}}, {"reaction": "O(surface) + Cl₂(g) → 2 Cl(surface) + 1/2 O₂(g)", "mean_from_the_starting_surface": {"r²SCAN+rVV10": -0.83, "RPBE": -0.17, "rev-vdW-DF2": -0.51, "HSE06": -0.49}, "methods_on_its_sign": "they agree"}], "taking_off_an_atom": {"about": "The energy to take one atom of the surface into the gas, alone or with ligands from within 5 Å. PET-MAD-S ranked up to 12 unlike atoms that have enough within that reach, mostly with only their own and the nearest others, and DFT relaxed what the easiest of those left behind. That had no further search, so each value is an upper bound on its reaction's energy in this cell. A lone atom was taken from a modified site. Bonds and moves are net changes, since a like atom can drop into the hole. Only these products were tried.", "from_this_surface": [{"leaves_as": "HfCl₄(g)", "its_unpaired_electrons_in_r²SCAN+rVV10": 0, "energy_eV": {"r²SCAN+rVV10": 2.98, "RPBE": 0.67, "rev-vdW-DF2": 2.55, "HSE06": 1.84}, "methods_on_the_sign": "they agree", "bonds_cut": {"Hf–O": 1, "Hf–Cl": 2}, "its_ligands": "It had 4 of its 4 ligands already.", "atoms_tried": 8, "largest_move_of_the_rest_Å": 0.25}]}, "the_modified_layer": {"about": "All in r²SCAN+rVV10, as means over each group. For the surface's own atoms, two numbers are the values before and after the modification. Bonds are judged by distance. A back bond joins two of the starting surface's atoms, other than H and terminal groups, and counts as broken once it's 25% longer or another atom has gone into it. ICOHP (more negative for a stronger covalent bond, and not a bond energy) and the bond order ICOBI come from our DFT code's own, still provisional projection, and compare only between bonds of the same elements. Bader's charges are left out where their basins are in doubt. Löwdin's depend on the projection, and show only trends.", "added_atoms": [{"atoms": "8 Cl, bonded to 2 Hf", "height_over_those_Å": 1.27, "Bader_charge_e": -0.68, "Löwdin_charge_e": -0.28, "Cl–Hf": {"length_Å": 2.584, "range_Å": [2.47, 2.76], "ICOHP_eV": -3.36, "ICOBI": 0.49}}, {"atoms": "3 Cl, bonded to 1 Hf", "height_over_those_Å": 1.65, "Bader_charge_e": -0.6, "Löwdin_charge_e": -0.24, "Cl–Hf": {"length_Å": 2.315, "ICOHP_eV": -6.16, "ICOBI": 1.09}}, {"atoms": "1 Cl, bonded to 2 Hf, with at least one of those over 0.6 Å above it", "height_over_those_Å": 0.77, "Bader_charge_e": -0.66, "Löwdin_charge_e": -0.28, "Cl–Hf": {"length_Å": 2.632, "range_Å": [2.46, 2.8], "ICOHP_eV": -3.16, "ICOBI": 0.5}}], "lowest_and_highest_added_atom_over_the_starting_top_Å": [-1.01, 3.46], "mean_distance_to_the_nearest_like_added_atom_Å": {"Cl": 3.28}, "the_surface's_atoms": [{"atoms": "2 Hf, bonded to 1 Cl of the added atoms", "rise_Å": -0.21, "Bader_charge_e": [2.68, 2.69], "change_of_Löwdin_charge_e": -0.02, "back_bonds_an_atom": {"before": 6.5, "kept": 5.5, "lost_in_the_exchange": 1.0}, "kept_back_bonds": {"to": "O", "length_Å": [2.171, 2.11], "ICOHP_eV": [-4.46, -4.79], "ICOBI": [0.545, 0.574]}}, {"atoms": "4 Hf, bonded to 2 Cl of the added atoms", "rise_Å": -0.14, "Bader_charge_e": [2.66, 2.66], "change_of_Löwdin_charge_e": -0.09, "back_bonds_an_atom": {"before": 5.8, "kept": 3.8, "broken": 0.5, "lost_in_the_exchange": 1.5, "new": {"O": 0.5}}, "kept_back_bonds": {"to": "O", "length_Å": [2.114, 2.061], "ICOHP_eV": [-4.77, -5.3], "ICOBI": [0.587, 0.655]}}, {"atoms": "1 Hf, bonded to 3 Cl of the added atoms", "rise_Å": 0.17, "Bader_charge_e": [2.63, 2.63], "change_of_Löwdin_charge_e": -0.09, "back_bonds_an_atom": {"before": 5.0, "kept": 4.0, "lost_in_the_exchange": 1.0}, "kept_back_bonds": {"to": "O", "length_Å": [2.08, 2.135], "ICOHP_eV": [-5.27, -5.0], "ICOBI": [0.648, 0.652]}}, {"atoms": "2 lifted Hf, bonded to 4 Cl of the added atoms", "rise_Å": 2.34, "Bader_charge_e": [2.64, 2.52], "change_of_Löwdin_charge_e": -0.3, "back_bonds_an_atom": {"before": 5.0, "kept": 0.5, "broken": 2.5, "lost_in_the_exchange": 2.0, "new": {"O": 1.0}}, "kept_back_bonds": {"to": "O", "length_Å": [1.977, 1.929], "ICOHP_eV": [-6.96, -7.3], "ICOBI": [0.882, 0.977]}}], "broken_back_bonds_in_the_cell": 7}, "levels_eV": {"about": "The edges are the highest filled and lowest empty levels on the mesh, from the vacuum over the top face. The whole slab's are often states of its untreated back, so the upper half's take only levels with a third or more of their weight above about the starting slab's middle, and can jump by 1 eV or more as a level crosses that share. They are a thin slab's, which may be surface states, and aren't the bulk's ionisation energy or electron affinity.", "edges": {"r²SCAN+rVV10": {"before": {"whole_slab": [-7.71, -3.46], "upper_half": [-8.09, -3.24]}, "after": {"whole_slab": [-8.12, -3.88], "upper_half": [-8.38, -3.76]}}, "HSE06": {"before": {"whole_slab": [-8.45, -3.1], "upper_half": [-8.83, -2.92]}, "after": {"whole_slab": [-8.84, -3.5], "upper_half": [-9.02, -3.39]}}}, "rise_of_the_vacuum_level_over_the_held_atoms'_potential": {"r²SCAN+rVV10": 0.42, "RPBE": 0.5, "rev-vdW-DF2": 0.36, "HSE06": 0.4}}, "other_structures": {"others_that_r²SCAN+rVV10_relaxed_to_within_0.01_to_0.2_eV_a_cell": 4, "some_with_other_sites_or_bonds (which needn't be the next lowest)": [{"r²SCAN+rVV10_energy_above_this_one_eV_a_cell": 0.09, "added_atoms": "6 Cl bonded to 2 Hf; 4 Cl bonded to 2 Hf, with at least one of those over 0.6 Å above it; 2 Cl bonded to 1 Hf. Broken bonds of the surface's own: 5. New ones: 4."}, {"r²SCAN+rVV10_energy_above_this_one_eV_a_cell": 3.36, "added_atoms": "10 Cl bonded to 2 Hf; 1 Cl bonded to 1 Hf; 1 Cl bonded to 3 Hf. Broken bonds of the surface's own: 0. New ones: 3."}]}, "structure": {"about": "Relaxed in r²SCAN+rVV10, in Cartesian Å, and without its 56 deepest atoms.", "cell": [[10.179, 0.0, 0.0], [0.0, 10.368, 0.0], [0.0, 0.0, 29.0]], "added": ["Cl 7.57 9.72 15.49", "Cl 2.40 4.04 15.24", "Cl 10.02 6.59 14.44", "Cl 4.48 9.88 13.73", "Cl 3.23 6.69 13.11", "Cl 6.98 7.24 12.97", "Cl 7.01 1.87 12.92", "Cl 10.07 3.16 12.86", "Cl 3.20 2.08 12.47", "Cl 1.74 9.63 12.15", "Cl 5.66 4.43 11.95", "Cl 10.00 7.11 11.02"], "others": ["Hf 1.30 5.07 13.50", "Hf 6.98 9.75 13.23", "O 8.65 9.78 12.26", "O 1.89 4.68 11.61", "O 5.94 9.54 11.36", "Hf 4.10 0.02 11.11", "Hf 3.64 5.49 10.90", "Hf 9.89 9.85 10.77", "Hf 1.60 2.78 10.67", "Hf 6.79 7.86 10.49", "Hf 6.82 2.65 10.46", "O 0.07 1.43 10.36", "O 5.04 6.89 10.36", "O 5.13 1.51 10.26", "O 3.26 3.86 9.70", "O 8.24 3.81 9.66", "O 8.31 9.10 9.64", "O 3.47 9.26 9.61", "O 2.67 1.34 9.51", "O 7.80 1.28 9.35", "O 2.78 6.40 9.34", "O 7.80 6.53 9.26", "O 0.67 9.03 9.05", "O 0.79 3.61 9.01", "O 5.85 3.57 8.92", "O 5.99 8.66 8.76", "Hf 9.36 2.37 8.48", "Hf 4.26 2.32 8.48", "Hf 9.41 7.57 8.46", "Hf 4.27 7.58 8.45", "Hf 2.09 10.13 8.13", "Hf 7.20 4.93 8.11", "Hf 2.07 4.93 8.05", "Hf 7.17 10.13 8.04"]}, "run_times": ["r²SCAN+rVV10 relaxation of the starting surface in our DFT code, with other functionals' single points, 2 runs (96 atoms): 621 to 896 s each on 16 vCPUs (AMD EPYC).", "r²SCAN+rVV10 relaxations of a gas in our DFT code, with other functionals' single points, 5 runs (2 to 5 atoms): 93 to 800 s each on 8 vCPUs (AMD EPYC).", "relaxations with the treatment undone, on the learned potential PET-MAD-S (1.6): 121 s on 16 vCPUs (Intel Xeon).", "HSE06 single points in our DFT code, from r²SCAN+rVV10's states, 2 runs (96 to 102 atoms): 2,019 to 4,911 s each on 32 vCPUs (AMD EPYC 9755, Intel Xeon).", "basin hopping on the learned potentials PET-MAD-XS and PET-MAD-S (1.6), 2 runs (102 atoms): 2,091 to 3,964 s each on 16 vCPUs (AMD EPYC, Intel Xeon).", "random changes to structures, with no calculation: 7 s on 4 vCPUs (AMD EPYC).", "relaxations with a learned potential, and not DFT, 3 runs (102 atoms): 1 to 33 s each on one shared H100.", "r²SCAN+rVV10 relaxations of a coverage's candidates in our DFT code, with other functionals' single points, 2 runs (102 atoms): 915 to 6,427 s each on 16 vCPUs (Intel Xeon, Intel Xeon 6975P-C).", "r²SCAN+rVV10 relaxations of the surfaces that products leave behind, in our DFT code, with other functionals' single points (97 atoms): 961 s on 16 vCPUs (Intel Xeon)."]}